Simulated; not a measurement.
{"formula": "AgMn2SnCl8", "space_group": "P2/m", "property": "band gap", "method": {"name": "HSE06, without phonons or spin–orbit coupling", "program": "dft", "known_error": "We have no test on such magnets, and in our tests on 44 magnetic insulators of 3d metals HSE06 missed the measured gap by 0.7 eV on average."}, "notes": ["The least direct gap is taken within one spin.", "HSE06's band edges were sought on its k-mesh, at points where the ground state's bands lie at or near their edges, and where its own levels pointed to a narrower gap. So a place that symmetry doesn't fix is usually taken from those bands, and is only rough.", "HSE06 can hold up moments and open a false gap in a compound that is really a metal, as many with one d electron or a mixed valence are.", "HSE06 with spin–orbit coupling isn't set up here for magnets.", "Spin–orbit coupling, which is left out, may change this gap.", "Coordinates of k are in the reciprocal axes of the conventional cell.", "The remaining notes are on the crystal's structure and ground state.", "r²SCAN+U can choose the wrong magnetic order, or give one to a crystal that really has none."], "caution": "The crystal's structure or ground state is in some doubt; see the notes after the results.", "values": {"band_gap_eV": 0.44, "gap_type": "between opposite spins", "valence_top_at": "zone-boundary point k = (0.5, 0, 0)", "conduction_bottom_at": "Γ", "least_direct_gap_eV": 1.48, "least_direct_gap_at": "near k = (0.16, 0, 0.16)", "band_gap_with_spin_orbit_eV": null, "sizes_of_the_largest_moments_within_atomic_spheres_μB": {"Mn": 4.46, "Sn": 0.23}}, "structure": {"cell": {"a": 6.014, "b": 7.689, "c": 6.307, "beta": 90.37}, "sites": [["Ag", "1a", 0, 0, 0], ["Mn", "2l", 0.5, 0.241, 0.5], ["Sn", "1b", 0, 0.5, 0], ["Cl", "2m", 0.2797, 0, 0.6577], ["Cl", "2n", 0.2736, 0.5, 0.6599], ["Cl", "4o", 0.2441, 0.2583, 0.1766]], "relaxed_in": "r²SCAN+U (U = 1.7 eV on Mn)", "starting_structure": "a calculated one from the Alexandria database"}, "ground_state": {"method": "r²SCAN+U", "program": "dft", "energy_above_hull_meV_per_atom": 74, "band_gap_eV": 0.0, "band_gap_with_spin_orbit_eV": 0.0, "magnetic_order": "ferromagnetic"}, "notes_on_the_results": {"notes": ["The valence top is in the minority spin, and the conduction bottom in the other.", "The remaining notes are on the crystal's structure and ground state.", "The crystal comes out as a metal with its U, which suits insulators: a U favours moments, and an order of charges or orbitals that would open a gap can be missed."]}, "run_times": {"this_property": ["HSE06 single point with band energies, 5 runs (12 atoms, 54 k-points, spin-polarised): from 47 s to 65 s (both of those: bands at 8 k-points) on 16 vCPUs (Intel Xeon), summing to 4.6 min.", "PBEsol+U single point, 2 runs (12 atoms, 8 k-points, spin-polarised): 8 s each on 4 vCPUs (Intel Xeon).", "PBEsol+U search for the lowest filling of the orbitals (12 atoms, 8 k-points, spin-polarised, light settings): 20 s on 4 vCPUs (Intel Xeon).", "Together these used 76 vCPU-minutes."]}}